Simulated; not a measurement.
{"formula": "SrMg2Bi2", "space_group": "P-3m1", "property": "lattice thermal conductivity", "of": {"temperature_K": 300}, "method": {"name": "the phonons' Boltzmann equation with three-phonon, four-phonon and isotope scattering, and wave-like tunnelling between branches, on forces from r²SCAN+rVV10", "program": "The DFT code, phono3py 4.13 and FourPhonon 1.3, with our own scripts for the force constants", "known_error": "In our test of r²SCAN near 300 K on 44 crystals that are bonded in three dimensions, it lay typically 13% above single crystals' measured values and 50% above polycrystals', and one in ten was off by a factor of 2."}, "notes": ["The crystal is taken as perfectly ordered, and any mixing of its elements on one kind of site, as in a solid solution, would usually lower the conductivity, and greatly if their masses differ widely.", "The conductivity is a mean over directions, for the perfect lattice as it is at 0 K, whether or not that survives to this temperature.", "The force constants were fitted to the forces in 114 randomly displaced supercells, with Born charges found by perturbation theory with r²SCAN.", "The strongest bonds set the cubic forces' share, which says little of a loosely held atom.", "The carriers' medians are weighted by the heat that each mode carries, and that of the free path needn't be the product of the other two. These medians follow whichever modes still carry the heat, so more scattering can raise them.", "Branches are counted from the lowest at each wavevector.", "The phonons' mesh has 2,601 wavevectors, and a listed mode's share of the heat is that of all its equivalent wavevectors together. The modes nearest Γ also stand for the longer waves that the mesh misses, so their shares, and those of the lowest frequencies, depend on the mesh.", "Tunnelling between branches is in the conductivity, and is left out of the shares of the heat and of the medians.", "The grains' walls are taken to scatter every phonon. The values by axis within one grain have the bulk crystal's tunnelling.", "Wavevectors q are in the reciprocal axes of the conventional cell.", "The vibrations are calculated without spin–orbit coupling, which can shift them with such heavy atoms.", "The remaining notes are on the crystal's structure and ground state.", "The ground state's two gaps alone don't show whether spin–orbit coupling has inverted the bands.", "Without spin–orbit coupling, the gap in r²SCAN+rVV10 of a compound of Pb, Bi or Po can be far wider than the real one, as it is in PbTe and Bi₂Te₃.", "With spin–orbit coupling a gap in r²SCAN+rVV10 is usually too narrow, unless the bands are inverted, so it needn't be nearer the real one than the gap without."], "caution": "Some of these results are doubtful; see the notes after them.", "structure": {"cell": {"a": 4.798, "c": 7.936}, "sites": [["Sr", "1a", 0, 0, 0], ["Mg", "2d", "1/3", "2/3", 0.3742], ["Bi", "2d", "1/3", "2/3", 0.7467]], "relaxed_in": "r²SCAN+rVV10", "starting_structure": "a calculated one from the Materials Project"}, "values": {"conductivity_W_per_m_K": 5.7, "conductivity_by_axis_W_per_m_K": {"a": 5.7, "b": 5.7, "c": 5.6}, "isotopically_pure_conductivity_W_per_m_K": 5.7, "conductivity_in_100_nm_grains_W_per_m_K": 3.6, "conductivity_by_axis_within_one_100_nm_grain_W_per_m_K": {"a": 3.7, "b": 3.7, "c": 3.4}, "frequency_below_which_heat_is_carried_in_100_nm_grains_cm-1": {"50%": 51, "90%": 80}, "percent_of_heat_by_the_lowest_three_branches_in_100_nm_grains": 67, "lattice_thermal_diffusivity_mm2_per_s": 4.5, "isochoric_heat_capacity_MJ_per_m3_K": 1.26, "heat_carriers": {"median_free_path_nm": 43, "median_speed_km_per_s": 1.6, "median_lifetime_ps": 28, "percent_of_heat_capacity_that_carries_half_the_heat": 3.7}, "frequency_below_which_heat_is_carried_cm-1": {"50%": 44, "90%": 76}, "percent_of_heat_by_frequency_cm-1": {"0 to 20": 15, "20 to 30": 11, "30 to 40": 15, "40 to 50": 20, "50 to 60": 16, "60 to 70": 10, "70 to 80": 7, "80 to 90": 3, "over 90": 4}, "percent_of_heat_by_branch": {"1": 26, "2": 24, "3": 26, "4": 9, "5": 8, "6": 4, "7 to 15": 4}, "modes_that_carry_the_most_heat": [{"branch": 3, "at": "q = (0, 0, 1/9)", "equivalent_wavevectors": 2, "frequency_cm-1": 16, "speed_km_per_s": 3.3, "lifetime_ps": 330, "percent_of_heat": 2.5}, {"branch": 3, "at": "q = (1/17, 0, 0)", "equivalent_wavevectors": 6, "frequency_cm-1": 17, "speed_km_per_s": 3.6, "lifetime_ps": 98, "percent_of_heat": 2.4}, {"branch": 2, "at": "q = (1/17, 0, 1/9)", "equivalent_wavevectors": 6, "frequency_cm-1": 13, "speed_km_per_s": 2.0, "lifetime_ps": 270, "percent_of_heat": 1.8}, {"branch": 1, "at": "q = (0, 1/17, 1/9)", "equivalent_wavevectors": 6, "frequency_cm-1": 14, "speed_km_per_s": 2.0, "lifetime_ps": 190, "percent_of_heat": 1.3}, {"branch": 3, "at": "q = (0, 1/17, 1/9)", "equivalent_wavevectors": 6, "frequency_cm-1": 22, "speed_km_per_s": 3.2, "lifetime_ps": 62, "percent_of_heat": 1.1}, {"branch": 1, "at": "q = (1/17, 0, 1/9)", "equivalent_wavevectors": 6, "frequency_cm-1": 12, "speed_km_per_s": 1.8, "lifetime_ps": 190, "percent_of_heat": 1.1}, {"branch": 3, "at": "q = (2/17, 1/17, 0)", "equivalent_wavevectors": 12, "frequency_cm-1": 42, "speed_km_per_s": 3.0, "lifetime_ps": 46, "percent_of_heat": 1.0}, {"branch": 3, "at": "q = (1/17, 1/17, 0)", "equivalent_wavevectors": 6, "frequency_cm-1": 28, "speed_km_per_s": 3.3, "lifetime_ps": 62, "percent_of_heat": 1.0}], "heat_capacity_weighted_anharmonic_linewidth_percent_of_frequency": 0.89, "cubic_forces_at_classical_thermal_displacements_percent_of_harmonic": 21, "four_phonon_percent_of_heat_carrying_phonons_scattering": 12, "tunnelling_percent_of_conductivity": 1}, "ground_state": {"method": "r²SCAN+rVV10", "program": "dft", "energy_above_hull_meV_per_atom": 0, "magnetic_order": "none"}, "notes_on_the_results": {"notes": ["The conductivity would be 16% higher without four-phonon scattering, and 1% lower in the relaxation-time approximation.", "Our own correction for the longest sound waves, which phono3py's mesh samples poorly, gives 6% of the conductivity.", "By the fitted force constants, the lowest optical mode at Γ is 57 cm⁻¹, moving the atoms mostly perpendicular to c, with 94% of its kinetic energy on Bi; and the lowest mode of the waves that double the cell, at A, is 38 cm⁻¹, moving the atoms mostly perpendicular to c, with 75% of its kinetic energy on Bi and 21% on Sr. Under 40 cm⁻¹ the fit can be off by tens of cm⁻¹, and can hide a weak instability.", "A separate calculation of its harmonic spectrum, by frozen waves, found no imaginary mode at its own wavevectors."]}, "run_times": {"this_property": ["Drawing of randomly displaced supercells: 1 s on 4 vCPUs (Intel Xeon).", "r²SCAN+rVV10 single point, 56 runs: from 7 s (30 atoms, 2×2×2 k-mesh) to 31 s (30 atoms, 18 k-points) on 16 vCPUs (AMD EPYC), summing to 11 min.", "r²SCAN+rVV10 single point, 62 runs: from 10 s (20 atoms, 2×2×2 k-mesh) to 31 s (25 atoms, 2×2×2 k-mesh) on 4 vCPUs (AMD EPYC), summing to 20 min.", "r²SCAN DFPT permittivity and Born charges with their ground state (5 atoms, 196 k-points, 847-point k-mesh for the density and further k-points of its own for the field's response): 39 s on 16 vCPUs (AMD EPYC).", "phono3py and FourPhonon, phonon Boltzmann transport with three-phonon scattering and randomly sampled four-phonon processes, after a fit of force constants to given forces (5 atoms, 2,601 three-phonon q-points): 2.8 min on 16 vCPUs (AMD EPYC).", "Together these used 5.3 vCPU-hours."]}}